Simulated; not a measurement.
{"formula": "Ba2CaCu2HgO6", "space_group": "P4/mmm", "property": "effective masses", "method": {"name": "r²SCAN without spin–orbit coupling or phonons, as the bare bands' conductivity masses, averaged over each edge's carriers at 300 K", "program": "Our DFT code and BoltzTraP2 26.3.1", "known_error": "We have no test on magnets, whose masses depend strongly on the functional."}, "notes": ["A carrier's mass is the harmonic mean over directions.", "The distance to the next band is the least at one k-point, among the states within 0.1 eV of the edge.", "The moments are held in their order, which a real crystal may have lost at 300 K. Another order, even of nearly the same energy, can halve or double a heavy mass.", "Values are capped at 50 mₑ. A heavier mass is only rough, and the interpolation's noise can make it far too light.", "The remaining notes are on the crystal's structure and ground state.", "r²SCAN can choose the wrong magnetic order, or give one to a crystal that really has none."], "caution": "Some of these results are doubtful; see the notes after them.", "structure": {"cell": {"a": 3.863, "c": 12.823}, "sites": [["Ba", "2g", 0, 0, 0.2706], ["Ca", "1a", 0, 0, 0], ["Cu", "2h", 0.5, 0.5, 0.1169], ["Hg", "1d", 0.5, 0.5, 0.5], ["O", "2h", 0.5, 0.5, 0.346], ["O", "4i", 0, 0.5, 0.1214]], "relaxed_in": "r²SCAN", "starting_structure": "a calculated one from the Materials Project"}, "values": {"electron_mass_mₑ": 0.92, "electron_masses_by_direction_mₑ": {"in the ab plane": 0.62, "along c": 20}, "electron_density_of_states_mass_mₑ": 2.1, "effective_density_of_conduction_states_at_300_K_per_cm3": 7.7e+19, "distance_to_the_next_conduction_band_of_its_spin_eV": 0.0, "hole_mass_mₑ": 0.48, "hole_masses_by_direction_mₑ": {"in the ab plane": 0.32, "along c": "over 50"}, "hole_density_of_states_mass_mₑ": 2.7, "effective_density_of_valence_states_at_300_K_per_cm3": 1.1e+20, "distance_to_the_next_valence_band_of_its_spin_eV": 0.0}, "ground_state": {"method": "r²SCAN", "program": "our DFT code", "energy_above_hull_meV_per_atom": 0, "magnetic_order": "antiferromagnetic"}, "repeats": [{"of": "a calculation of effective masses", "report": ["Carrier masses, on the structure that our DFT code relaxed, by BoltzTraP2 on VASP's bands in r²SCAN without spin–orbit coupling, whose gap is 0.28 eV. They are averaged over the carriers in all of a band edge's valleys at 300 K, with one relaxation time.", "Electrons: 0.62 mₑ in the ab plane and 20.6 along c, with a harmonic mean of 0.92. Their density-of-states mass, with all bands and valleys, is 2.10 mₑ. Two bands of one spin meet at the edge.", "Holes: 0.32 mₑ in the ab plane and 13000 along c, with a harmonic mean of 0.48. Their density-of-states mass, with all bands and valleys, is 2.71 mₑ. Two bands of one spin meet at the edge.", "A mass over 50 mₑ is only rough, and the interpolation's noise can make it far too light.", "The magnetic cell is twice as large as the crystal's primitive cell. That folds the bands, so the next band can be the same one, brought from another wavevector.", "Each run chooses its own uniform k-mesh, which here has 128 points, so part of any difference from another run may be the mesh's."], "run_times": {"this_calculation": ["BoltzTraP2, band interpolation and Boltzmann transport (24 atoms, 12 bands, 546 irreducible k-points): 8 s on 4 vCPUs (AMD EPYC)."]}}], "notes_on_the_results": {"notes": ["Two bands of one spin meet at the conduction bottom.", "Holes: 0.32 mₑ in the ab plane and over 14000 along c, with a harmonic mean of 0.48. Their density-of-states mass, with all bands and valleys, is 2.71 mₑ. Two bands of one spin meet at the edge.", "The gap of these bands, 0.29 eV, is well under HSE06's, 1.49, but HSE06 can overstate the gaps of such compounds, so either may be the nearer.", "The magnetic cell is twice as large as the crystal's primitive cell. That folds the bands, so the next band can be the same one, brought from another wavevector.", "The remaining notes are on the crystal's structure and ground state.", "Without a U, the gap in r²SCAN of a compound with moments on an open d shell can be several times too narrow."]}, "run_times": {"this_property": ["Our DFT code, r²SCAN single point with band energies, 7 runs (24 atoms, 100 k-points, spin-polarised): from 20 s (bands at 24 k-points) to 61 s (bands at 320 k-points) on 16 vCPUs, summing to 5.3 min.", "BoltzTraP2, band interpolation and Boltzmann transport (24 atoms, 12 bands, 542 irreducible k-points): 8 s on 4 vCPUs (Intel Xeon).", "Together these used 85 vCPU-minutes."]}}